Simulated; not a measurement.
{"formula": "Ca6HfS8", "space_group": "Fm-3m", "property": "band gap", "method": {"name": "HSE06, without phonons or spin–orbit coupling, but for the values that name the coupling", "program": "dft", "known_error": "In our tests on 150 semiconductors to which it gave 1 to 4 eV, HSE06 missed the measured gap by 0.3 eV on average, and was up to about 1 eV too narrow in ionic ones."}, "notes": ["The change that spin–orbit coupling makes to the gap is from HSE06 made self-consistent with it.", "In our tests on 16 gaps under 4 eV, HSE06 with the coupling was 0.2 eV narrower than measured on average, and it can be 1 eV narrower in an ionic crystal."], "values": {"band_gap_eV": 3.29, "gap_type": "direct", "valence_top_at": "Γ", "conduction_bottom_at": "Γ", "least_direct_gap_eV": 3.29, "band_gap_with_spin_orbit_eV": 3.21, "least_direct_gap_with_spin_orbit_eV": 3.21}, "structure": {"cell": {"a": 11.3}, "sites": [["Ca", "24d", 0, 0.25, 0.25], ["Hf", "4a", 0, 0, 0], ["S", "8c", 0.25, 0.25, 0.25], ["S", "24e", 0.2283, 0, 0]], "relaxed_in": "r²SCAN", "starting_structure": "a calculated one, made by putting other elements into a structure from the Materials Project or the Crystallography Open Database and relaxing it with the learned potential PET-OMat"}, "ground_state": {"method": "r²SCAN", "program": "dft", "energy_above_hull_meV_per_atom": 0, "band_gap_eV": 2.68, "band_gap_with_spin_orbit_eV": 2.61, "magnetic_order": "none"}, "run_times": {"this_property": ["HSE06 single point with band energies (15 atoms, 3×3×3 k-mesh, bands at 2 k-points): 23 s on 16 vCPUs (AMD EPYC).", "HSE06 single point (15 atoms, 16 k-points): 13 s on 16 vCPUs (AMD EPYC).", "HSE06+SOC single point (15 atoms, 16 k-points): 44 s on 16 vCPUs (AMD EPYC).", "Together these used 21 vCPU-minutes."]}}